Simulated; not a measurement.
{"formula": "CaAuSb", "space_group": "R3m", "property": "band gap", "method": {"name": "HSE06, without phonons or spin–orbit coupling, but for the values that name the coupling", "program": "dft", "known_error": "In our tests HSE06 closed several narrow gaps, of up to 0.3 eV, and an optical one of 0.75 eV. A zero can also be false where the real crystal has a lower symmetry."}, "values": {"band_gap_eV": 0.0, "band_gap_with_spin_orbit_eV": 0.0}, "structure": {"cell": {"a": 4.633, "c": 24.812}, "sites": [["Ca", "3a", 0, 0, 0], ["Ca", "3a", 0, 0, 0.1643], ["Au", "3a", 0, 0, 0.2827], ["Au", "3a", 0, 0, 0.7579], ["Sb", "3a", 0, 0, 0.409], ["Sb", "3a", 0, 0, 0.582]], "relaxed_in": "r²SCAN+rVV10", "starting_structure": "a calculated one from the Alexandria database"}, "ground_state": {"method": "r²SCAN+rVV10", "program": "dft", "energy_above_hull_meV_per_atom": 57, "band_gap_eV": 0.0, "band_gap_with_spin_orbit_eV": 0.0, "magnetic_order": "none"}, "notes_on_the_results": {"notes": ["When HSE06 is made self-consistent with spin–orbit coupling, there is still no gap.", "The remaining notes are on the crystal's structure and ground state.", "The crystal lies 57 meV per atom above another structure of this formula, one from OQMD in space group P6_3mc.", "Another structure of this formula, a measured one (COD 1510062) in space group P6_3/mmc, lies 46 meV per atom below the crystal."]}, "run_times": {"this_property": ["HSE06 single point with band energies (6 atoms, 108 k-points, bands at 5 k-points): 27 s on 16 vCPUs (Intel Xeon).", "r²SCAN+SOC single point with band energies (6 atoms, 196 k-points, with a search for the band edges over many further k-points): 22 s on 16 vCPUs (Intel Xeon).", "HSE06+SOC single point with band energies (6 atoms, 108 k-points, bands at 4 k-points): 4.8 min on 16 vCPUs (Intel Xeon).", "r²SCAN single point, 2 runs (6 atoms): 5 s (64 k-points) and 13 s (578 k-points) on 4 vCPUs (Intel Xeon).", "r²SCAN single point with band energies (6 atoms, 338 k-points, bands at 154 k-points): 48 s on 4 vCPUs (Intel Xeon).", "Together these used 93 vCPU-minutes."]}}